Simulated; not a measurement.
{"formula": "Ce2PrNd3N6", "space_group": "C2/m", "property": "magnetic ground state among collinear orders", "method": {"name": "r²SCAN", "program": "our DFT code", "known_error": "On compounds of Ce, Yb and the actinides in our tests, it told rightly whether a magnet has a net moment or is an antiferromagnet in 29 of 41, and gave moments to 30 of 43 that have no magnetic order. Its competing phases and elements may have used any of our builds. Put on one zero, their energies agreed within 0.13 meV per atom in nine of ten, but about one magnetic run in fifty ended in another state."}, "notes": ["The moments are spins alone, and a site's is that within a sphere whose radius is about 0.4 of its atom's shortest bond.", "Pr and Nd are calculated as trivalent, with their 4f electrons held in the core, so those moments and levels are left out. Their PAW files are pslibrary's, regenerated with an added f projector that was set by agreement with VASP.", "r²SCAN leaves the 4f electron of trivalent Ce at the Fermi level, which can make an insulator a metal. A partly filled 4f shell has several states in r²SCAN, and a calculation can end in one that is up to 0.1 eV per atom above the lowest.", "r²SCAN can give a metal moments that are too large, or that the real one lacks, and can choose the wrong order.", "The moment on Ce is the spin alone, without the orbital moment, which opposes the spin and is usually larger."], "caution": "Some of these results are doubtful; see the notes after them.", "values": {"magnetic_order_without_the_4f_moments_of_Pr_and_Nd": "antiferromagnetic", "kind_of_order_is_decided_in_this_method": false, "net_moment_without_the_4f_moments_of_Pr_and_Nd_μB_per_formula_unit": 0.0, "site_moments_without_the_4f_moments_of_Pr_and_Nd_μB": {"Ce": [0.43, -0.43]}, "list_of_orders": [{"order": "the ground state's order (spins opposed in none of the Ce–Ce pairs at 3.63 Å and 2/5 at 6.28 Å)", "energy_meV_per_magnetic_atom": -2.9}, {"order": "parallel spins", "energy_meV_per_magnetic_atom": 0}, {"order": "spins opposed in 1/3 of the Ce–Ce pairs at 3.63 Å and 7/10 at 6.28 Å", "energy_meV_per_magnetic_atom": 6.0}, {"order": "spins opposed in 1/3 of the Ce–Ce pairs at 3.63 Å and 2/5 at 6.28 Å", "energy_meV_per_magnetic_atom": 6.2}, {"order": "spins opposed in all of the Ce–Ce pairs at 3.63 Å and 1/5 at 6.28 Å", "energy_meV_per_magnetic_atom": 20}]}, "structure": {"cell": {"a": 6.283, "b": 10.88, "c": 6.283, "beta": 109.49}, "sites": [["Ce", "4g", 0, 0.3333, 0], ["Pr", "2a", 0, 0, 0], ["Nd", "2d", 0, 0.5, 0.5], ["Nd", "4h", 0, 0.1672, 0.5], ["N", "4i", 0.2631, 0, 0.7574], ["N", "8j", 0.2473, 0.3281, 0.7572]], "relaxed_in": "r²SCAN", "starting_structure": "a calculated one from the Alexandria database"}, "ground_state": {"method": "r²SCAN", "program": "our DFT code", "energy_above_hull_meV_per_atom": 1}, "notes_on_the_results": {"notes": ["By their coarse meshes of k-points, the list's energies can be several meV off.", "The magnetic order is undecided, since the lowest states are too close to rank with confidence. One of them has a net moment of 1.0 μB per formula unit, and the values are for another. Spins are parallel out to 3.63 Å, and opposed in 2/5 of the Ce–Ce pairs at 6.28 Å and in 4/7 at 7.25 Å. The spins form alternating (001) layers, 5.9 Å apart.", "This is the lowest state found from 14 collinear starts. The list's distances and energies, per Ce, are from rougher runs with fewer k-points, on the structure relaxed from parallel spins. With the full k-points, and relaxed only where that promised a gain, this state lies 2.5 meV per Ce below parallel spins. Relaxing this order promised next to no gain, so its structure is the one to which the parallel start relaxed. The list leaves out further states, from +7.0 up."]}}